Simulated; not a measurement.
{"formula": "Ni5InSb", "space_group": "P4/mmm", "property": "Bader charges", "method": {"name": "r²SCAN, with Bader's analysis of the density", "program": "our DFT code", "known_error": "In our tests on over 100 crystals, our DFT code's and VASP's mean charges of an element differed by 0.01 e in the median, and by about 0.3 e at most, in perchlorates, where our DFT code's match a calculation with all the electrons."}, "notes": ["A Bader charge is not an oxidation state: in a salt it's usually smaller, and in an alloy it also counts how the atoms share the space.", "Our own script averages the atoms' charges, and gives any maximum of the density on a bond between two like atoms of a non-metal or metalloid to those atoms.", "Electrons between the atoms, as in an electride, count as an atom's unless the density has a maximum there.", "The values leave out spin–orbit coupling."], "structure": {"cell": {"a": 3.732, "c": 6.987}, "sites": [["Ni", "1a", 0, 0, 0], ["Ni", "4i", 0, 0.5, 0.2589], ["In", "1c", 0.5, 0.5, 0], ["Sb", "1b", 0, 0, 0.5]], "relaxed_in": "r²SCAN", "starting_structure": "a calculated one from the Open Quantum Materials Database"}, "values": {"mean_charges_e": {"Ni": -0.14, "In": 0.53, "Sb": 0.19}, "mean_basin_volumes_Å3": {"Ni": 12.7, "In": 14.2, "Sb": 19.7}}, "ground_state": {"method": "r²SCAN", "program": "our DFT code", "energy_above_hull_meV_per_atom": 94, "magnetic_order": "none"}, "run_times": {"this_property": ["Our DFT code, r²SCAN single point with Bader charges (7 atoms, 968 k-points): 20 s on 4 vCPUs (AMD EPYC)."]}}